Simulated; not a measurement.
{"formula": "Ga4SnSe7", "space_group": "Pc", "property": "relaxed structure and ground state", "method": {"name": "r²SCAN+rVV10", "program": "dft", "spin_orbit_shift_from": {"band gap": "r²SCAN+rVV10+SOC", "formation energy": "r²SCAN+rVV10+SOC"}, "in_general": "The crystal is relaxed with density functional theory in a plane-wave PAW code, using r²SCAN+rVV10, with spin. That is r²SCAN, a meta-GGA functional, with the nonlocal rVV10 term for dispersion forces. DFT starts from a learned potential's guess (PET-MAD or PET-OMat) where that lies near the starting structure, and from the starting structure too where the guess goes far. A few collinear magnetic orders are tried wherever a moment survives, and the relaxation keeps the starting symmetry unless such an order lowers it. All this is at 0 K, for perfectly ordered crystals, without zero-point energy, spin–orbit coupling or a Hubbard U."}, "structure": {"cell": {"a": 7.592, "b": 6.676, "c": 13.044, "beta": 106.78}, "sites": [["Ga", "2a", 0, 0.0614, 0], ["Ga", "2a", 0.2489, 0.4238, 0.5076], ["Ga", "2a", 0.3726, 0.2476, 0.2429], ["Ga", "2a", 0.5031, 0.073, 0.0028], ["Sn", "2a", 0.847, 0.3685, 0.1936], ["Se", "2a", 0.0909, 0.0583, 0.194], ["Se", "2a", 0.2115, 0.2444, 0.9232], ["Se", "2a", 0.3727, 0.413, 0.695], ["Se", "2a", 0.487, 0.2683, 0.4393], ["Se", "2a", 0.6096, 0.0537, 0.1965], ["Se", "2a", 0.7293, 0.2676, 0.9535], ["Se", "2a", 0.9539, 0.2745, 0.4344]], "relaxed_in": "r²SCAN+rVV10", "starting_structure": "a measured one from the Crystallography Open Database", "before_relaxation": {"space_group": "Pc", "cell": {"a": 7.577, "b": 6.666, "c": 13.023, "beta": 106.68}, "sites": [["Ga", "2a", 0, 0.0616, 0], ["Ga", "2a", 0.2491, 0.4235, 0.5075], ["Ga", "2a", 0.3723, 0.2482, 0.2421], ["Ga", "2a", 0.5039, 0.0732, 0.0023], ["Sn", "2a", 0.8464, 0.3718, 0.1912], ["Se", "2a", 0.09, 0.0601, 0.1941], ["Se", "2a", 0.2121, 0.2449, 0.9241], ["Se", "2a", 0.3688, 0.412, 0.6948], ["Se", "2a", 0.4854, 0.2689, 0.439], ["Se", "2a", 0.6092, 0.056, 0.1958], ["Se", "2a", 0.7288, 0.2666, 0.9505], ["Se", "2a", 0.9546, 0.2755, 0.4351]]}}, "values": {"volume_Å3_per_atom": 26.37, "density_g_per_cm3": 4.99, "formation_energy_eV_per_atom": -0.664, "cohesive_energy_eV_per_atom": 3.54, "band_gap_eV": 2.14, "least_direct_gap_eV": 2.21, "formation_energy_with_spin_orbit_eV_per_atom": -0.661, "band_gap_with_spin_orbit_eV": 2.12, "magnetic_order": "none"}, "measured": ["Measured at an unlisted temperature: a = 7.577 Å, b = 6.666 Å, c = 13.023 Å and β = 106.68° (Luo et al., Chemistry of Materials, 2014; COD 4001921). The relaxed volume is 0.5% larger. In the measured cell, the relaxed fractional coordinates put every atom within 0.04 Å of its measured place."], "notes_on_the_results": {"notes": ["Relaxed Ga₄SnSe₇: space group Pc, 24 atoms in the primitive cell, 26.37 Å³ per atom, 4.99 g/cm³", "Neighbours: Ga1, Ga2, Ga3 and Ga4 have 4 Se at 2.35 to 2.46 Å [GaSe₄ tetrahedron, angles 101 to 120°]. Sn has 4 Se (2 at 2.78 and 2 at 3.07 Å) [SnSe₄, all to one side, with angles of 79 to 156°]. Se1, Se5, Se6 and Se7 have 2 Ga at 2.38 to 2.43 Å (101 to 104° apart) and 1 Sn at 2.78 to 3.07 Å. Se2 and Se4 have 3 Ga at 2.42 to 2.46 Å. Se3 has 2 Ga at 2.35 Å (102° apart). The shortest Ga–Sn distance is 3.63 Å and Ga–Ga 3.67 Å.", "Formation energy: −0.664 eV per atom, from α-Ga (space group Cmce), grey Sn (space group Fd-3m) and trigonal Se (space group P3_121).", "Magnetism: no moments survive from a start with parallel spins.", "Band gap (r²SCAN+rVV10): 2.14 eV, indirect, from the zone-boundary point k = (0.5, 0, 0) to Γ. The least direct gap is 2.21 eV, at Γ. Here k is in the reciprocal axes of the conventional cell.", "Band gap in r²SCAN+rVV10, with spin–orbit coupling: 2.12 eV, against 2.14 eV without it. With it the least direct gap is 2.15 eV.", "In r²SCAN+rVV10 the coupling raises the formation energy by 0.003 eV per atom, to −0.661."]}, "run_times": {"this_calculation": ["The learned potential PET-MAD, first guess at the structure, which DFT may not use (24 atoms): 11 s on 4 vCPUs (AMD EPYC).", "r²SCAN+rVV10 single point, 2 runs (24 atoms): 15 s (18 k-points, spin-polarised) and 27 s (72 k-points) on 16 vCPUs (AMD EPYC).", "r²SCAN+rVV10 single point (24 atoms, 12 k-points): 17 s on 4 vCPUs (AMD EPYC).", "r²SCAN+rVV10 relaxation (24 atoms, 18 k-points, 6 steps): 20 s on 16 vCPUs (AMD EPYC).", "r²SCAN+rVV10 single point with band energies, 2 runs (24 atoms, 18 k-points): 22 s (bands at 21 k-points) and 38 s (bands at 68 k-points) on 16 vCPUs (AMD EPYC).", "r²SCAN+rVV10+SOC single point with band energies (24 atoms, 12 k-points, bands at 10 k-points): 40 s on 16 vCPUs (AMD EPYC).", "Together these used 45 vCPU-minutes."]}}